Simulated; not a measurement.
{"formula": "Y2FeNiAl4", "space_group": "Amm2", "property": "altermagnetism and spin splitting", "method": {"name": "r²SCAN", "program": "dft", "known_error": "Its classing of a given order agreed with a second analysis for all 137 antiferromagnets in our tests, so it is as sure as the calculated order and structure."}, "notes": ["The remaining notes are on the crystal's structure and ground state.", "r²SCAN puts the magnetic metals Cr, Fe and Co too low in energy beside many of their compounds, so one that has been made can seem unstable, most of all where that element is among its competing phases.", "r²SCAN can give a metal moments that are too large, or that the real one lacks, and can choose the wrong order."], "structure": {"cell": {"a": 6.969, "b": 4.021, "c": 10.325}, "sites": [["Y", "2a", 0, 0, 0], ["Y", "2b", 0.5, 0, 0.1243], ["Fe", "2a", 0, 0, 0.277], ["Ni", "2b", 0.5, 0, 0.847], ["Al", "4c", 0.2001, 0, 0.7219], ["Al", "4c", 0.3098, 0, 0.4056]], "relaxed_in": "r²SCAN", "starting_structure": "a calculated one from the Open Quantum Materials Database"}, "values": {"is_altermagnet": false, "largest_spin_moment_within_a_sphere_μB": 2.14}, "ground_state": {"method": "r²SCAN", "program": "dft", "energy_above_hull_meV_per_atom": 62, "magnetic_order": "antiferromagnetic"}, "notes_on_the_results": {"notes": ["In the calculated order, spins are parallel out to 5.54 Å, and opposed in all of the Fe–Fe pairs at 6.97 Å and in none at 7.94 Å. The real crystal's pattern can be another.", "It isn't an altermagnet, since a translation takes one spin's atoms to the other's, which makes the two spins' bands the same at every k-point. None of the orders that were searched is one."]}}